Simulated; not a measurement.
{"formula": "In2O3", "space_group": "Ia-3", "property": "point defect", "of": {"defect": "Co on In's site", "site": ["In", "8a", 0, 0, 0]}, "method": {"name": "DD-RSH-CAM supercell at one k-point, with the atoms relaxed from where r²SCAN left them after a search in PBEsol, and corrected for its size, with r²SCAN's changes of energy in a larger supercell of 160 atoms", "program": "VASP 6.6.1, with our DFT code for the band gap and the permittivities, and pydefect 0.10.1 for the correction", "known_error": "Only four levels of V to Ni in semiconductors were checked, which were 0.5 eV from measured ones on average and up to 1.2; those tests had no larger supercell and no relaxation in the hybrid. This method failed a later check on 3d metals on a host atom's site, though it would have passed without the cases in Ge. It missed 4 of 13 measured levels, and we allowed at most a fifth. With each missed one put at a band edge, it was off by 27% of the gap on average, and a guess of mid-gap by 28%. That leaves out 32 more, which it hadn't settled or hadn't been run for. Of the 8 in hosts other than Ge it missed 1, and was off by 19%, against that guess's 23%."}, "notes": ["An electron that might trap itself beside it wasn't sought. An element's sites are numbered in the order in which the structure lists them.", "The remaining notes are on the crystal's structure and ground state.", "The gap of an oxide of Zn, Cd, In or tetravalent Sn in r²SCAN is often half the real one."], "caution": "Some of these results are doubtful; see the notes after them.", "values": {"stable_charges": null, "transition_levels": null}, "structure": {"cell": {"a": 10.158}, "sites": [["In", "8a", 0, 0, 0], ["In", "24d", 0.2839, 0, 0.25], ["O", "48e", 0.0954, 0.1402, 0.6321]], "relaxed_in": "r²SCAN", "starting_structure": "a measured one from the Crystallography Open Database"}, "ground_state": {"method": "r²SCAN", "program": "our DFT code", "energy_above_hull_meV_per_atom": 0, "magnetic_order": "none"}, "notes_on_the_results": {"notes": ["Charges from +4 to −2 were calculated, in a supercell of 80 atoms whose images lie 10.2 Å apart. There, at one mean-value k-point, away from Γ, VASP relaxed 91 defect structures with PBEsol, and then, with r²SCAN, the best at each charge that the defect held. A relaxation stops, often at its first step in the second functional, once it is predicted to gain under 4 meV more in the first or 8 meV in the second, and that gain is counted. One that runs out of steps may have up to 50 meV left. The size correction (after Kumagai and Oba) uses a static permittivity of 10.5. Each of two sites of In had its own search through the charges. The numbers here are for the site In1, on which the defect costs least in r²SCAN, to within 0.1 eV, in mid-gap.", "VASP then relaxed the perfect cell and seven of the defect's structures in DD-RSH-CAM, on the same lattice. The perfect cell's atoms moved by up to 0.02 Å, which gained 0.05 eV, and the defect's structures were given the same moves beforehand. The valence-band top is the perfect cell's highest level, moved by r²SCAN's step from its k-point to the true top. The gap of 3.70 eV is DD-RSH-CAM's by our DFT code on r²SCAN's structure, plus the 0.01 eV by which relaxing widened it at the cell's k-point. DD-RSH-CAM's share of exact exchange falls from 100% at short range to 23% at long range, which is the inverse of the crystal's electronic permittivity, and is half way between at 0.3 Å.", "With r²SCAN, VASP also relaxed the states that are stable or nearly so in a larger supercell, of 160 atoms whose images lie 14.4 Å apart, and corrected them likewise. That changed their energies by −0.12 eV at +2, −0.09 eV at +1, 0.00 eV at 0 and 0.00 eV at −1. DD-RSH-CAM wasn't run in that cell, and its energies at those charges are given the same changes.", "Its levels in DD-RSH-CAM aren't settled, since not every run finished soundly.", "Counting from the valence-band top, the study from r²SCAN's energies, in HSE06's gap of 2.6 eV, has (+2/+1) at 0.39 eV; (+1/0) at 1.48 eV. That puts (+2/+1) 2.20 eV and (+1/0) 1.11 eV below HSE06's conduction-band bottom.", "These further numbers aren't settled. By DD-RSH-CAM's own states, at +4, +1, 0 and −1, (+4/+1) lies 0.81 eV above the valence-band top, and (+1/−1) lies 1.46 eV above the valence-band top.", "The functionals r²SCAN and HSE06 agree that this defect can turn positive (a donor level), but not on whether it can also turn negative (an acceptor level): in r²SCAN it is stable at a charge of +2, +1 and 0; in HSE06 at +1, 0 and −1. A level counts here however deep it is, and needn't dope the crystal. Further charges may be stable in each. The defect has no settled list of charges in DD-RSH-CAM. The one level that can be compared is (+1/0): r²SCAN and HSE06 put it 57% and 40% of the way up their gaps, and differ by 17% of the gap. Levels that aren't settled in DD-RSH-CAM are left out of this comparison, and the functionals may differ more on those. These results aren't independent: each hybrid starts from r²SCAN's structures and spins and tries no other charge, and r²SCAN takes HSE06's band edges.", "Across a series of dopants on In's site in this crystal, r²SCAN and HSE06 mostly agree on the trend of the levels that both give as values. Among 13 dopants, 40 pairs of those levels have the same charges and lie at least 5% of the gap apart in some functional, and both put 38 of these pairs in the same order. That leaves out any level that one of them doesn't settle, on which they may agree less. On whether a dopant can turn positive, negative, both or neither anywhere in the gap, they agree for 12 of the 14 whose stable charges both give. DD-RSH-CAM has too few of those levels to be compared."]}, "run_times": {"this_property": ["Our DFT code, r²SCAN DFPT permittivity and Born charges with their ground state (40 atoms, 3×3×3 k-mesh, further k-points of its own for the field's response): 66 s on 16 vCPUs (AMD EPYC).", "Our DFT code, RPA@r²SCAN dielectric matrix at one q-point with its ground state (40 atoms, 1 k-point, 2,186 empty bands, 100 eV screening cutoff): 75 s on 16 vCPUs (AMD EPYC).", "Our DFT code, DD-RSH-CAM single point (40 atoms, 3×3×3 k-mesh): 2.2 min on 16 vCPUs (AMD EPYC).", "Our DFT code, DD-RSH-CAM's screened stand-in single point with band energies (40 atoms, 3×3×3 k-mesh, bands at 4 k-points): 3.5 min on 32 vCPUs (AMD EPYC).", "Our DFT code, r²SCAN single point (40 atoms, 3×3×3 k-mesh): 7 s on 4 vCPUs (AMD EPYC).", "Our DFT code, HSE06 single point with band energies (40 atoms, 3×3×3 k-mesh, bands at 4 k-points): 1.7 min on 32 vCPUs (AMD EPYC).", "Our DFT code, r²SCAN single point with band energies (40 atoms, 32 k-points, bands at 4 k-points): 18 s on 4 vCPUs (AMD EPYC).", "Our DFT code, r²SCAN DFPT Γ-point phonons, permittivity and Born charges with their ground state (40 atoms, 3×3×3 k-mesh, further k-points of its own for the field's response): 2.6 min on 16 vCPUs (AMD EPYC).", "pydefect, finite-size charge corrections, 107 runs: 2 to 4 s each on 4 vCPUs, summing to 4.5 min.", "Its runs, timed or not, include those on the perfect crystal, and the semilocal search for the defect's structures."]}}